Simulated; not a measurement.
{"formula": "BaTi4O9", "space_group": "Pmmn", "property": "relaxed structure and ground state", "method": {"name": "PBE+D3", "program": "dft", "in_general": "The crystal is relaxed with density functional theory in a plane-wave PAW code, using PBE+D3, with spin. That is PBE, a GGA functional, with the D3(BJ) correction for dispersion forces. DFT starts from a learned potential's guess (PET-MAD or PET-OMat) where that lies near the starting structure, and from the starting structure too where the guess goes far. A few collinear magnetic orders are tried wherever a moment survives, and the relaxation keeps the starting symmetry unless such an order lowers it. All this is at 0 K, for perfectly ordered crystals, without zero-point energy, spin–orbit coupling or a Hubbard U."}, "values": {"volume_Å3_per_atom": 12.49, "density_g_per_cm3": 4.49, "formation_energy_eV_per_atom": -3.114, "band_gap_eV": 2.83, "least_direct_gap_eV": 3.07, "magnetic_order": "none"}, "structure": {"origin_choice": 2, "cell": {"a": 3.79, "b": 14.574, "c": 6.332}, "sites": [["Ba", "2a", 0.25, 0.25, 0.2138], ["Ti", "4e", 0.25, 0.5381, 0.6956], ["Ti", "4e", 0.25, 0.6285, 0.2489], ["O", "2b", 0.25, 0.75, 0.159], ["O", "4e", 0.25, 0.0108, 0.3483], ["O", "4e", 0.25, 0.0999, 0.7584], ["O", "4e", 0.25, 0.595, 0.9394], ["O", "4e", 0.25, 0.6521, 0.5448]], "relaxed_in": "PBE+D3", "starting_structure": "a calculated one from the Materials Project", "before_relaxation": {"space_group": "Pmmn", "origin_choice": 2, "cell": {"a": 3.797, "b": 14.599, "c": 6.331}, "sites": [["Ba", "2a", 0.25, 0.25, 0.2123], ["Ti", "4e", 0.25, 0.5378, 0.6934], ["Ti", "4e", 0.25, 0.628, 0.2461], ["O", "2b", 0.25, 0.75, 0.1608], ["O", "4e", 0.25, 0.0104, 0.3493], ["O", "4e", 0.25, 0.0991, 0.7593], ["O", "4e", 0.25, 0.5957, 0.9381], ["O", "4e", 0.25, 0.6509, 0.5425]]}}, "notes_on_the_results": {"notes": ["Relaxed BaTi₄O₉: space group Pmmn, 28 atoms in the primitive cell, 12.49 Å³ per atom, 4.49 g/cm³", "Neighbours: Ba has 10 O (4 at 2.82, 2 at 3.03 and 4 at 3.10 Å) [4 more O at 3.59 to 3.62 Å]. Ti1 has 6 O (5 at 1.75 to 2.05 and 1 at 2.31 Å) [TiO₆ octahedron, uneven bonds, angles 78 to 107°]. Ti2 has 6 O at 1.86 to 2.13 Å [TiO₆ octahedron, uneven bonds, angles 79 to 101°]. O1 has 2 Ti at 1.86 Å (144° apart) and 2 Ba at 3.03 Å. O2 has 4 Ti (2 at 1.96, 1 at 2.13 and 1 at 2.31 Å). O3 has 3 Ti (2 at 1.94 and 1 at 2.05 Å). O4 has 2 Ti at 1.75 and 2.02 Å (166° apart) and 2 Ba at 3.10 Å. O5 has 2 Ti at 1.90 and 1.92 Å (109° apart) and 2 Ba at 2.82 Å. The shortest Ti–Ti distance is 3.10 Å, Ba–Ti 3.67 Å and Ba–Ba 3.79 Å.", "Formation energy: −3.114 eV per atom, from bcc Ba (space group Im-3m), ω-Ti (space group P6/mmm; PBE+D3 puts this form 15 meV per atom lower than hcp Ti) and O₂ molecules.", "Magnetism: no moments survive from a start with parallel spins.", "Band gap (PBE+D3): 2.83 eV, indirect, from the zone-boundary point k = (0.5, 0.5, 0.5) to Γ. The least direct gap is 3.07 eV, at Γ. Here k is in the reciprocal axes of the conventional cell."]}, "run_times": {"this_calculation": ["PBE+D3 single point, 2 runs (28 atoms): 15 s (24 k-points, spin-polarised) and 23 s (112 k-points) on 4 vCPUs (AMD EPYC).", "PBE+D3 relaxation (28 atoms, 24 k-points, 7 steps): 20 s on 4 vCPUs (AMD EPYC).", "PBE+D3 single point with band energies (28 atoms, 24 k-points, bands at 57 k-points): 11 s on 16 vCPUs (AMD EPYC).", "PBE+D3 single point with band energies (28 atoms, 24 k-points, bands at 22 k-points): 12 s on 4 vCPUs (AMD EPYC).", "s-dftd3, D3 dispersion energies at several volumes (28 atoms): 1 s on 4 vCPUs (AMD EPYC).", "Together these used 7.7 vCPU-minutes."]}}